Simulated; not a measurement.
{"material": "amorphous SiO₂/largely crystalline HfO₂ with an oxide layer of 75% W and 25% Mo", "family": "dipole layers between amorphous silica and largely crystalline hafnia", "design": {"dopant": "W", "codopant": "Mo", "share": 25}, "added_cations_1e14_per_cm2": {"Mo": 1.81, "W": 5.44}, "method": "Learned potentials made this structure. NEP89 quenched the two films, and PET-MAD relaxed them, and then, with every mass set to 25 u, melted the middle of the stack at 5000 K, held it at 3200 K for 4.5 ps, cooled it to 1400 K in 9 ps and then to 100 K, and relaxed it. r²SCAN at 500 eV (PAW, Γ point, dipole correction) then relaxed it for up to 12 steps, towards 0.12 eV/Å. Atoms tagged 0 stayed where the potentials put them, and those tagged 2 moved as one body. The undoped stacks' and crystalline oxides' values were calculated beforehand in the DFT code, with the same PAW files. A threshold shift is the vacuum step of a blank, which is the same stack with a layer of HfO₂, less this stack's.", "check_against_measurements": "This method missed its check: for six elements, differences between mean shifts were 0.32 V off, where 0.25 was allowed and predicting no change gives 0.44. That supports a large change's direction, and not its size. The other quantities are unchecked. No measured shift was compared for Mo. No measured shift was compared for W.", "limits": "There is no silicon channel, gate metal or fixed charge, and the layer was put at the interface by hand. The potentials have no explicit long-range electrostatics. PET-MAD's energies favour large dipoles more than r²SCAN's do, so it probably exaggerates differences between layers. The slab's free faces can set its gap. The melt's height is fixed by an assumed volume for each oxide, which the added thickness mostly repeats.", "note": "This is one small glass. Its step scatters from glass to glass by 0.6 to 1.2 V, depending on the layer, so only the mean of many is a prediction. A state's shares are as the DFT code divides it among the atoms, and another division would give other shares.", "zero_of_the_shifts": "The blank only adds HfO₂ to HfO₂, which should shift nothing, yet its vacuum step lies 0.26 ± 0.05 V from that of the stack with no layer, for an unknown cause. So the zero of these shifts is unsure by about that much, and those from the blank were mostly more negative than the measured ones. This layer's mean shift is negative from the blank and positive from the stack with no layer, so the calculation doesn't show which way it moves a threshold.", "threshold_shift_of_all_cells_V": {"mean": -0.197, "standard_error": 0.074, "cells": 125, "mean_from_the_stack_with_no_layer": 0.069}, "r2SCAN": {"vacuum_step_hafnia_less_silica_eV": -1.231, "slab_gap_eV": 2.159, "highest_filled_state_shares": {"Si": 0.0, "O": 0.95, "Hf": 0.05, "W": 0.0, "Mo": 0.0}, "lowest_empty_state_shares": {"Si": 0.0, "O": 0.37, "Hf": 0.02, "W": 0.05, "Mo": 0.56}, "threshold_shift_V": -0.036, "largest_force_left_eV_per_angstrom": 0.054, "dopants": {"Mo": {"effective_coordination_number": 4.36, "oxygen_bond_angstrom": 1.818, "share_of_its_oxygens_on_Si": 0.12, "share_of_its_oxygens_on_Hf": 0.38}, "W": {"effective_coordination_number": 4.43, "oxygen_bond_angstrom": 1.834, "share_of_its_oxygens_on_Si": 0.13, "share_of_its_oxygens_on_Hf": 0.26}}, "Si_O_Si_bridges": 46, "oxygens_on_one_Si": 4, "O_O_bonds": 0}, "structure_from_the_learned_potentials": {"cell_angstrom": [10.5, 10.5, 31.0], "elements": "Si O Si O O O O O O Si O O Si O O O Si O O O Si O O O Si O O O O O Si O Si Si Si Si Si Si O O O O O Si Si O O O Si O O Si O Si Si O O Si O Si O O O O Si O O O O O Si O O O O Hf O O O O Hf O O Hf O Hf Hf O O O O O Hf O Hf O Hf O Hf Hf Hf O Hf O Hf O Hf O Hf O O Hf O O Hf O Hf O O O O O O Hf Hf Hf Hf O O O O Hf O O O O O O O O O Hf O O O W O O O W O O O O W O O O Mo W O O Mo O O O W O O O O O O W O O", "tags": "11010110011110111000000011111010111100011100100100101001100110111001000112222112122212121111211211121212221122211211221112111221122222221111221211111111111111111111111111111111", "positions_angstrom": [[9.036, 3.355, 11.099], [6.399, 2.673, 12.752], [9.562, 9.841, 6.63], [10.276, 6.668, 11.292], [8.583, 8.67, 6.022], [10.254, 2.69, 11.905], [2.005, 1.588, 12.205], [3.155, 3.699, 8.185], [9.185, 4.072, 5.925], [3.221, 5.253, 11.622], [2.774, 0.176, 10.1], [10.473, 9.115, 12.119], [7.888, 8.111, 9.774], [2.905, 9.26, 7.918], [4.034, 8.377, 10.262], [5.774, 3.214, 10.148], [2.803, 9.163, 9.522], [1.441, 1.63, 7.621], [7.373, 2.01, 6.104], [2.531, 6.176, 7.635], [7.741, 3.559, 6.556], [5.068, 5.57, 7.915], [2.299, 7.861, 5.694], [6.284, 1.317, 8.376], [3.131, 0.575, 11.637], [1.445, 2.83, 9.923], [9.434, 8.597, 9.727], [4.429, 4.268, 12.098], [6.577, 0.01, 12.939], [8.574, 0.166, 7.647], [6.805, 9.02, 12.382], [7.752, 3.458, 8.212], [3.988, 8.2, 11.904], [6.951, 2.53, 9.278], [5.232, 2.937, 11.662], [6.782, 1.417, 13.68], [7.122, 0.737, 7.12], [2.515, 6.272, 6.017], [0.587, 4.054, 7.64], [3.296, 9.625, 12.408], [4.45, 1.514, 11.638], [3.374, 5.517, 10.032], [2.121, 0.061, 5.716], [1.067, 1.28, 6.052], [9.024, 5.686, 10.948], [4.037, 5.784, 5.54], [10.129, 0.573, 5.717], [1.486, 8.353, 10.03], [3.575, 5.255, 8.469], [0.416, 9.106, 7.142], [9.577, 4.469, 9.991], [7.108, 8.424, 6.721], [8.408, 4.591, 12.025], [5.492, 5.781, 6.354], [1.964, 9.177, 6.591], [7.112, 9.103, 10.785], [5.472, 8.126, 12.541], [1.657, 3.068, 8.357], [7.347, 8.009, 8.28], [1.314, 2.895, 11.532], [7.827, 6.604, 10.379], [6.373, 9.893, 6.561], [3.265, 6.765, 12.265], [1.893, 4.361, 11.977], [0.089, 8.186, 10.779], [0.985, 2.749, 5.342], [1.237, 5.369, 5.469], [8.103, 2.215, 10.414], [6.233, 7.219, 6.088], [6.572, 4.59, 6.028], [0.334, 4.105, 6.04], [4.281, 5.736, 17.728], [7.645, 3.018, 18.214], [2.33, 8.254, 23.837], [0.567, 3.321, 25.652], [4.079, 7.141, 24.124], [5.824, 5.734, 23.638], [0.387, 9.64, 21.37], [5.84, 9.41, 19.967], [7.583, 0.514, 25.589], [2.331, 0.197, 21.492], [4.075, 3.325, 25.65], [0.573, 0.512, 25.595], [4.072, 1.89, 24.125], [9.377, 7.246, 20.237], [0.579, 7.138, 24.13], [9.27, 0.384, 21.515], [7.57, 3.324, 25.648], [9.071, 3.146, 16.122], [5.756, 4.262, 19.751], [2.371, 6.846, 19.96], [2.35, 1.587, 20.002], [9.321, 4.474, 25.225], [7.653, 9.603, 21.759], [5.797, 5.549, 21.543], [2.317, 0.478, 23.64], [5.836, 0.227, 21.526], [9.348, 1.972, 20.205], [7.518, 2.918, 20.333], [2.321, 4.473, 25.225], [0.774, 8.105, 20.086], [5.822, 3.005, 23.83], [9.313, 5.682, 21.519], [4.071, 5.765, 25.591], [0.569, 1.887, 24.123], [4.085, 8.573, 25.652], [0.753, 2.855, 20.256], [0.442, 4.39, 21.53], [5.824, 4.475, 25.219], [7.578, 8.574, 25.65], [5.829, 8.258, 23.829], [4.116, 8.205, 20.185], [0.641, 1.612, 21.979], [9.322, 5.734, 23.644], [2.347, 5.511, 21.48], [4.144, 4.325, 21.73], [9.332, 9.726, 25.221], [9.332, 8.255, 23.837], [8.932, 4.624, 19.668], [0.157, 3.338, 18.242], [9.577, 0.568, 16.903], [0.583, 8.57, 25.657], [8.961, 8.307, 15.885], [4.036, 2.848, 20.291], [7.466, 8.158, 20.276], [7.574, 1.89, 24.119], [5.832, 9.723, 25.22], [7.537, 6.893, 21.988], [7.534, 4.384, 21.717], [5.826, 0.481, 23.638], [7.57, 5.766, 25.597], [7.578, 7.141, 24.124], [4.075, 0.514, 25.594], [2.32, 3.002, 23.84], [9.327, 0.48, 23.634], [2.315, 5.729, 23.642], [7.964, 7.912, 18.212], [4.017, 1.602, 21.964], [4.063, 6.875, 21.937], [4.392, 2.93, 18.117], [0.573, 5.762, 25.602], [2.33, 9.723, 25.226], [7.563, 1.63, 22.005], [9.321, 3.008, 23.832], [0.37, 7.434, 14.247], [7.929, 6.786, 16.274], [0.013, 8.78, 18.237], [4.093, 9.589, 21.753], [9.477, 5.711, 17.111], [5.502, 4.582, 17.839], [0.665, 6.879, 21.962], [6.285, 7.573, 16.184], [4.543, 9.328, 15.341], [5.848, 6.895, 20.046], [4.719, 2.015, 16.382], [5.842, 1.732, 20.157], [0.654, 2.181, 14.835], [4.796, 0.485, 17.379], [9.665, 1.645, 15.338], [9.831, 8.714, 13.845], [2.414, 9.362, 19.931], [4.332, 8.384, 18.048], [9.109, 4.12, 17.885], [8.068, 8.36, 13.193], [7.974, 5.926, 14.815], [10.293, 10.232, 14.613], [5.364, 9.184, 16.826], [8.38, 1.544, 13.999], [7.136, 9.947, 16.975], [5.918, 1.439, 15.05], [2.394, 4.091, 19.98], [7.11, 5.453, 17.535], [8.606, 10.064, 19.478], [8.898, 9.517, 17.774], [5.542, 3.761, 16.165], [3.227, 2.056, 15.601]]}, "structure_after_r2SCAN": {"cell_angstrom": [10.5, 10.5, 31.0], "elements": "Si O Si O O O O O O Si O O Si O O O Si O O O Si O O O Si O O O O O Si O Si Si Si Si Si Si O O O O O Si Si O O O Si O O Si O Si Si O O Si O Si O O O O Si O O O O O Si O O O O Hf O O O O Hf O O Hf O Hf Hf O O O O O Hf O Hf O Hf O Hf Hf Hf O Hf O Hf O Hf O Hf O O Hf O O Hf O Hf O O O O O O Hf Hf Hf Hf O O O O Hf O O O O O O O O O Hf O O O W O O O W O O O O W O O O Mo W O O Mo O O O W O O O O O O W O O", "tags": "11010110011110111000000011111010111100011100100100101001100110111001000112222112122212121111211211121212221122211211221112111221122222221111221211111111111111111111111111111111", "positions_angstrom": [[9.035, 3.4, 11.089], [6.408, 2.72, 12.705], [9.562, 9.841, 6.63], [10.262, 6.717, 11.312], [8.583, 8.67, 6.022], [10.252, 2.732, 11.894], [2.006, 1.609, 12.198], [3.155, 3.699, 8.185], [9.185, 4.072, 5.925], [3.229, 5.282, 11.618], [2.757, 0.183, 10.093], [10.492, 9.196, 12.064], [7.895, 8.149, 9.768], [2.905, 9.26, 7.918], [4.054, 8.402, 10.251], [5.766, 3.25, 10.118], [2.807, 9.169, 9.52], [1.441, 1.63, 7.621], [7.373, 2.01, 6.104], [2.531, 6.176, 7.635], [7.741, 3.559, 6.556], [5.068, 5.57, 7.915], [2.299, 7.861, 5.694], [6.284, 1.317, 8.376], [3.132, 0.602, 11.618], [1.433, 2.839, 9.921], [9.446, 8.61, 9.695], [4.436, 4.299, 12.095], [6.561, 0.072, 12.937], [8.574, 0.166, 7.647], [6.826, 9.094, 12.365], [7.752, 3.458, 8.212], [4.016, 8.231, 11.892], [6.945, 2.539, 9.275], [5.227, 2.972, 11.632], [6.79, 1.486, 13.658], [7.122, 0.737, 7.12], [2.515, 6.272, 6.017], [0.587, 4.054, 7.64], [3.323, 9.657, 12.392], [4.444, 1.552, 11.593], [3.391, 5.533, 10.029], [2.121, 0.061, 5.716], [1.067, 1.28, 6.052], [9.018, 5.73, 10.953], [4.037, 5.784, 5.54], [10.129, 0.573, 5.717], [1.502, 8.34, 10.022], [3.575, 5.255, 8.469], [0.416, 9.106, 7.142], [9.57, 4.52, 9.983], [7.108, 8.424, 6.721], [8.412, 4.63, 12.024], [5.492, 5.781, 6.354], [1.964, 9.177, 6.591], [7.14, 9.175, 10.767], [5.508, 8.175, 12.519], [1.657, 3.068, 8.357], [7.347, 8.009, 8.28], [1.315, 2.919, 11.528], [7.82, 6.656, 10.404], [6.373, 9.893, 6.561], [3.296, 6.794, 12.257], [1.901, 4.388, 11.962], [0.094, 8.218, 10.759], [0.985, 2.749, 5.342], [1.237, 5.369, 5.469], [8.098, 2.252, 10.417], [6.233, 7.219, 6.088], [6.572, 4.59, 6.028], [0.334, 4.105, 6.04], [4.342, 5.893, 17.67], [7.644, 3.161, 18.179], [2.362, 8.418, 23.793], [0.6, 3.485, 25.608], [4.111, 7.305, 24.08], [5.857, 5.898, 23.594], [0.411, 9.812, 21.31], [5.876, 9.579, 19.93], [7.616, 0.678, 25.545], [2.357, 0.359, 21.448], [4.107, 3.489, 25.607], [0.606, 0.676, 25.551], [4.105, 2.054, 24.082], [9.406, 7.417, 20.213], [0.611, 7.302, 24.087], [9.304, 0.554, 21.479], [7.603, 3.488, 25.604], [9.072, 3.239, 16.091], [5.795, 4.434, 19.703], [2.4, 6.998, 19.914], [2.379, 1.743, 19.956], [9.354, 4.638, 25.182], [7.7, 9.772, 21.7], [5.825, 5.717, 21.502], [2.35, 0.642, 23.597], [5.867, 0.392, 21.487], [9.369, 2.15, 20.176], [7.54, 3.084, 20.295], [2.353, 4.637, 25.182], [0.807, 8.262, 20.039], [5.855, 3.169, 23.787], [9.338, 5.849, 21.481], [4.104, 5.929, 25.548], [0.601, 2.051, 24.08], [4.118, 8.737, 25.608], [0.784, 3.017, 20.204], [0.455, 4.56, 21.466], [5.856, 4.639, 25.176], [7.611, 8.738, 25.606], [5.862, 8.422, 23.785], [4.144, 8.371, 20.149], [0.679, 1.782, 21.93], [9.354, 5.898, 23.601], [2.374, 5.674, 21.438], [4.181, 4.488, 21.689], [9.364, 9.89, 25.178], [9.365, 8.419, 23.793], [8.94, 4.819, 19.603], [0.168, 3.491, 18.207], [9.688, 0.676, 16.846], [0.616, 8.734, 25.614], [9.013, 8.435, 15.827], [4.058, 3.007, 20.26], [7.494, 8.318, 20.232], [7.607, 2.054, 24.076], [5.864, 9.887, 25.177], [7.559, 7.064, 21.94], [7.565, 4.551, 21.677], [5.859, 0.645, 23.594], [7.602, 5.93, 25.554], [7.611, 7.305, 24.081], [4.108, 0.678, 25.55], [2.352, 3.166, 23.796], [9.36, 0.644, 23.59], [2.348, 5.893, 23.598], [7.996, 8.065, 18.172], [4.042, 1.762, 21.922], [4.093, 7.04, 21.89], [4.416, 3.077, 18.097], [0.605, 5.926, 25.559], [2.363, 9.887, 25.182], [7.591, 1.796, 21.96], [9.354, 3.172, 23.788], [0.418, 7.555, 14.213], [7.997, 6.916, 16.222], [0.05, 8.893, 18.184], [4.124, 9.754, 21.709], [9.515, 5.832, 17.024], [5.544, 4.723, 17.797], [0.705, 7.045, 21.914], [6.338, 7.714, 16.172], [4.563, 9.481, 15.344], [5.882, 7.06, 20.0], [4.756, 2.123, 16.389], [5.869, 1.902, 20.128], [0.659, 2.333, 14.751], [4.952, 0.632, 17.418], [9.694, 1.761, 15.291], [9.877, 8.83, 13.808], [2.443, 9.517, 19.896], [4.372, 8.55, 18.015], [9.113, 4.255, 17.841], [8.102, 8.474, 13.182], [7.982, 6.066, 14.76], [10.354, 10.358, 14.541], [5.427, 9.313, 16.797], [8.384, 1.625, 13.978], [7.222, 10.093, 16.888], [5.926, 1.565, 15.024], [2.42, 4.249, 19.952], [7.162, 5.568, 17.472], [8.659, 10.26, 19.406], [8.943, 9.656, 17.731], [5.532, 3.89, 16.127], [3.232, 2.07, 15.669]]}, "run_times": ["melt and quench of 2 cells with the learned potential PET-MAD, 64 runs (176 atoms): 2,081 to 5,469 s each on 4 vCPUs (AMD EPYC, Intel Xeon).", "r²SCAN relaxation, 127 runs (176 atoms): 154 to 815 s each on 16 vCPUs (AMD EPYC, Intel Xeon).", "HSE06 single point, 4 runs (176 atoms): 682 to 804 s each on 16 vCPUs (AMD EPYC, Intel Xeon)."]}